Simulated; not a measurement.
{"subject": "Diffusion of one W adatom on TiN(111), with a full layer of O in the places of the next N", "series": ["Adatoms on TiN(111), with a full layer of O in the places of the next N, in which the adatom changes"], "substrate": "The cell has Ti₄₈N₃₆O₂₄ and one adatom, in 10.35 × 10.35 Å at 120°, and is 24.7 Å high. The slab was cut from the bulk crystal, with 7 atomic layers, of which 4 are Ti. The lowest 3 are held at the bulk's places. A held layer of O covers its back. Its lattice constants are r²SCAN+rVV10's. The full, ordered layer is an idealised ending. The clean slab was relaxed in each semilocal method, also from one random shake, which found nothing lower by over 0.02 eV.", "method": {"r²SCAN+rVV10": "Plane-wave PAW in the DFT code, with a cutoff of 570 eV (the middle of a smooth one), 3 × 3 k-points centred on Γ, Gaussian smearing of 0.15 eV extrapolated to zero, and a dipole correction. Spin is collinear, with a free moment. Each site and saddle is converged to 0.03 eV/Å on DFT's own forces, and each saddle's DFT curvature along its path is negative or nearly zero, unless a doubt says otherwise. Forces had an SCF tolerance of 1e-6 eV an atom, which is looser than the default. Each energy had the default, and the program's search for lower electronic states.", "rev-vdW-DF2": "Converged in the same way in the same cell, with a cutoff of 510 eV. Its points began at r²SCAN+rVV10's, and it had no search of its own for other sites or paths.", "RPBE": "Converged in the same way in the same cell, with a cutoff of 510 eV. Its points began at r²SCAN+rVV10's, and it had no search of its own for other sites or paths.", "search": "The learned potential PET-MAD-S v1.6.0 and then PET-OMAD-S v1.0.0, corrected to this case's 18 r²SCAN+rVV10 points, proposed the structures. From 6 unlike places it found 3 sites and traced 2 paths between sites. Exchange with the surface's atoms isn't covered. Every energy here is DFT's, but which sites a saddle joins, and the stability of each point in other directions, rest on that corrected potential.", "left_out": "The energies have no zero-point or thermal part, and no spin–orbit coupling. The cell is neutral, and the surface has no defects but those named."}, "known_errors": ["Against 87 measured barriers on flat faces, mostly of metals, r²SCAN+rVV10's median error is 26% (0.08 eV), more often too high than too low, which misses our mark of 20%. Between cases that share an adatom or a substrate and differ by over 0.1 eV, it has the right order in 169 of 186 pairs, with a mean error of 47% of the mean difference. The measurements have errors too, and those of different laboratories sometimes differ severalfold. Only 9 of them aren't on metals (Ge(001), Si(001), TiO2(110), graphene), and there the median error is 31% (0.09 eV), or 26% in PBEsol.", "Against 26 measured adsorption energies of metal atoms, nearly all on metals, r²SCAN+rVV10's median error is 26% (0.53 eV; always guessing the measured median gives 15%), and it binds too strongly in 21. That misses our mark of 10%.", "A harder search from other starts, begun on another potential, was made for 19 random cases of this sort (4 slower ones, on the less symmetric faces above all, had not ended, and may do worse). It changed 1 of 18 barriers by over 0.03 eV (+0.12 eV), and 3 more had a value in only one of the searches. Rearranged structures are only met by chance, and it met one over 0.1 eV below the usual search's lowest in 4 of those cases. In one its lowest site was 0.1 eV (3%) lower.", "Thicker or wider slabs of this sort weren't tried with an adatom."], "meanings": "An adsorption energy is from the clean slab and the free atom, and is negative where the atom binds. A barrier for hopping is the highest saddle on the lowest route that was found from the adatom's lowest site to a copy of it, less that site's energy. A structure counts as rearranged, and not as a site, if an atom of the slab has left its place, or if the adatom lies over 2 Å below where it would touch the slab from above (by covalent radii).", "energies_eV": {"barrier for hopping, in the easiest direction": {"r²SCAN+rVV10": 1.34, "rev-vdW-DF2": 1.424, "RPBE": 1.285}, "adsorption energy": {"r²SCAN+rVV10": -3.871, "rev-vdW-DF2": -4.766, "RPBE": -3.529}}, "agreement_between_methods": ["The barrier for hopping spans 0.139 eV among these 3 methods, or 10% of their mean size.", "The adsorption energy spans 1.237 eV among these 3 methods, or 31% of their mean size.", "They agree on the sign of each energy that more than one of them gives."], "rates_per_second": {"about": "At 25, 100, 250 and 400 °C, for crossing one copy of that saddle from the site that its barrier counts from, by transition-state theory with no tunnelling or recrossing. Every method takes r²SCAN+rVV10's prefactors, which treat the adatom alone, on a held slab, as a quantum harmonic oscillator. The prefactors haven't been checked against measurements, and an error of 0.1 eV in a barrier changes a rate 49-fold at 25 °C and 5.6-fold at 400 °C.", "hopping, in the easiest direction": {"prefactor": "5.2e12, 5.1e12, 5.1e12, 5.1e12 (from vibrations of 5.5, 5.5 and 5.8 THz at the site, and 4.9 and 6.9 THz across the saddle)", "r²SCAN+rVV10": "1.2e-10, 4.1e-6, 6.3e-1, 4.7e2", "rev-vdW-DF2": "4.4e-12, 3.0e-7, 9.7e-2, 1.1e2", "RPBE": "9.8e-10, 2.3e-5, 2.1e0, 1.2e3", "fastest_over_slowest": "2.2e2, 75, 22, 11"}}, "routes_in_r²SCAN+rVV10": {"barrier for hopping, in the easiest direction": "Routes of this height span the whole plane. On the corrected potential one of them has 2 moves, of 1.5 and 1.5 Å, and advances by (-2.6, -1.5) Å."}, "sites_and_saddles_in_r²SCAN+rVV10": {"lowest site": {"nearest_neighbours_A": "3 O at 1.94, 3 Ti at 2.55", "height_over_the_clean_slab's_outermost_atom_A": 0.89, "most_displaced_atom_of_the_slab": "O, by 0.29 Å", "adatom's_Bader_charge_e": 1.32, "adatom's_Hirshfeld_moment_muB": 0.0, "change_in_the_work_function_eV": -1.05, "atoms_around_the_adatom_A": "W 0.00 0.00 0.00; O 0.92 1.59 -0.63; O -1.84 0.00 -0.63; O 0.92 -1.59 -0.63; Ti -0.86 1.50 -1.87; Ti -0.86 -1.50 -1.87; Ti 1.73 0.00 -1.87; N 0.00 0.00 -3.12; O -1.72 2.98 -0.88; O 3.44 0.00 -0.88; O -1.72 -2.98 -0.88; Ti 1.73 3.00 -1.80; Ti -3.47 0.00 -1.80; Ti 1.73 -3.00 -1.80"}, "saddle of the hop": {"energy_over_the_lowest_site_eV": 1.34, "nearest_neighbours_A": "1 O at 1.80, 1 O at 2.00, 1 Ti at 2.39, 1 Ti at 2.71", "height_over_the_clean_slab's_outermost_atom_A": 1.03, "most_displaced_atom_of_the_slab": "O, by 1.13 Å, with its neighbours 1 W at 1.80, 1 Ti at 2.12 Å", "adatom's_Bader_charge_e": 1.07, "adatom's_Hirshfeld_moment_muB": 0.87, "cell's_moment_muB": 0.6, "change_in_the_work_function_eV": -0.91, "adatom's_rough_share_of_the_motion_along_the_path": 0.69, "atoms_around_the_adatom_A": "W 0.00 0.00 0.00; O -1.30 1.23 -0.19; O 1.62 -0.81 -0.83; Ti -0.01 -0.91 -2.21; Ti -0.05 2.02 -1.81; O -0.84 -2.40 -1.02; O 1.79 2.13 -0.99; Ti -2.51 0.64 -1.83; Ti 2.62 0.64 -2.03; N 0.88 0.65 -3.23; O -3.42 -0.89 -1.00; N -1.75 -0.87 -3.22; O -0.85 3.68 -1.03; Ti -2.57 -2.37 -1.95; Ti 2.61 -2.35 -1.97; N 0.90 -2.41 -3.25; N -1.71 2.11 -3.14"}, "other site 1": {"energy_over_the_lowest_site_eV": 0.907, "nearest_neighbours_A": "1 O at 1.83, 2 O at 2.06, 1 Ti at 2.24", "height_over_the_clean_slab's_outermost_atom_A": 0.88, "most_displaced_atom_of_the_slab": "O, by 1.07 Å, with its neighbours 1 W at 1.83, 2 Ti at 2.12 Å", "adatom's_Bader_charge_e": 1.25, "adatom's_Hirshfeld_moment_muB": 0.0, "change_in_the_work_function_eV": -0.89, "atoms_around_the_adatom_A": "W 0.00 0.00 0.00; O -0.91 1.58 -0.04; O 1.87 -0.46 -0.73; O -0.54 -1.85 -0.73; Ti 0.28 -0.49 -2.17; Ti 0.20 2.40 -1.65; Ti -2.18 1.02 -1.65; O -3.14 -0.52 -0.83; O 2.02 2.46 -0.83; N 1.16 1.05 -3.12; N -1.49 -0.48 -3.12; Ti -2.32 -2.01 -1.84; Ti 2.90 1.00 -1.84; Ti 2.88 -1.96 -1.79; Ti 0.26 -3.48 -1.79; N 1.18 -2.04 -3.13; O 1.97 -3.42 -0.87; N -1.44 2.49 -3.00; O -0.60 4.05 -0.87; O -3.21 2.54 -0.87"}}, "clean_surface": {"work_function_eV": {"r²SCAN+rVV10": 5.64, "rev-vdW-DF2": 5.91, "RPBE": 5.61}, "top_layer's_d_band_centre_from_the_Fermi_level_eV": {"r²SCAN+rVV10": {"Ti": 0.68}}}, "free_atom": {"moment_muB": {"r²SCAN+rVV10": 6.0, "rev-vdW-DF2": 6.0, "RPBE": 6.0}, "note": "Each is that method's lowest state, while the real atom has 4 unpaired electrons (by ASE's table)."}, "run_times": ["r²SCAN+rVV10 relaxation of a clean slab (108 atoms): 578 s on 16 vCPUs (AMD EPYC).", "search for sites and paths on the learned potential PET-MAD-S v1.6.0 (109 atoms): 258 s on 8 vCPUs (AMD EPYC).", "r²SCAN+rVV10 single points that steer the search in the DFT code, 4 runs (109 atoms): 476 to 918 s each on 16 vCPUs (Intel Xeon, Intel Xeon 6975P-C).", "search for sites and paths on the learned potential PET-OMAD-S v1.0.0, corrected to the DFT points so far, 4 runs (109 atoms): 137 to 578 s each on 8 vCPUs (AMD EPYC).", "r²SCAN+rVV10 points that settle a minimum, and its search for lower states, in the DFT code, 2 runs (109 atoms): 1,914 to 2,090 s each on 16 vCPUs (AMD EPYC 9755).", "r²SCAN+rVV10 points that settle a saddle, and its search for lower states, in the DFT code (109 atoms): 870 s on 16 vCPUs (Intel Xeon).", "r²SCAN+rVV10 single point of a clean slab, with the search for lower states, in the DFT code (108 atoms): 621 s on 16 vCPUs (AMD EPYC).", "r²SCAN+rVV10 states of a free atom in the DFT code (1 atoms): 43 s on 8 vCPUs (AMD EPYC).", "r²SCAN+rVV10 single points for the adatom's vibrations in the DFT code, 2 runs (109 atoms): 877 to 909 s each on 16 vCPUs (AMD EPYC, AMD EPYC 9755).", "rev-vdW-DF2 relaxation of a clean slab, 2 runs (108 atoms): 31 to 286 s each on 16 vCPUs (AMD EPYC).", "rev-vdW-DF2 single point of a clean slab, with the search for lower states, in the DFT code (108 atoms): 261 s on 16 vCPUs (AMD EPYC).", "rev-vdW-DF2 states of a free atom in the DFT code (1 atoms): 27 s on 8 vCPUs (AMD EPYC).", "rev-vdW-DF2 points that settle a minimum, and its search for lower states, in the DFT code (109 atoms): 409 s on 16 vCPUs (AMD EPYC).", "rev-vdW-DF2 points that settle a saddle, and its search for lower states, in the DFT code (109 atoms): 1,349 s on 16 vCPUs (AMD EPYC).", "RPBE relaxation of a clean slab, 2 runs (108 atoms): 24 to 261 s each on 16 vCPUs (AMD EPYC).", "RPBE single point of a clean slab, with the search for lower states, in the DFT code (108 atoms): 226 s on 16 vCPUs (AMD EPYC).", "RPBE states of a free atom in the DFT code (1 atoms): 16 s on 8 vCPUs (AMD EPYC).", "RPBE points that settle a minimum, and its search for lower states, in the DFT code (109 atoms): 549 s on 16 vCPUs (Intel Xeon 6975P-C).", "RPBE points that settle a saddle, and its search for lower states, in the DFT code (109 atoms): 435 s on 16 vCPUs (AMD EPYC)."]}